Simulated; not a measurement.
{"formula": "Ca5UN4", "space_group": "C2/m", "property": "effective masses", "method": {"name": "r²SCAN without spin–orbit coupling or phonons, as the bare bands' conductivity masses, averaged over each edge's carriers at 300 K", "program": "The DFT code and BoltzTraP2 26.3.1"}, "notes": ["A carrier's mass is the harmonic mean over directions.", "The distance to the next band is the least at one k-point, among the states within 0.1 eV of the edge.", "The masses are averaged over magnetic domains.", "The moments are held in their order, which a real crystal may have lost at 300 K. Another order, even of nearly the same energy, can halve or double a heavy mass.", "The magnetic cell is 4 times as large as the crystal's primitive cell. That folds the bands, so the next band can be the same one, brought from another wavevector.", "In reality an actinide's 5f bands are much changed by spin–orbit coupling and by correlation, which are left out, so the figures for any edge that is made of them are only a rough guide.", "The remaining notes are on the crystal's structure and ground state.", "A partly filled 5f shell has several states in r²SCAN, and a calculation can end in one that is up to 0.1 eV per atom above the lowest, with another gap and another ranking of the magnetic orders. In our tests against measurement, r²SCAN bound U₂N₃ too strongly, by 0.12 to 0.15 eV per atom, though it had UN's formation energy right.", "The ground state's moments on uranium are the spins alone, without the orbital moments that spin–orbit coupling brings. The real moments on uranium, and their order, may be quite different, or they may vanish.", "r²SCAN puts the filled 5f levels of uranium too high and the empty ones too low, so the real gap may be much wider than r²SCAN's.", "r²SCAN can choose the wrong magnetic order, or give one to a crystal that really has none."], "caution": "Some of these results are doubtful; see the notes after them.", "values": {"electron_mass_mₑ": 4.9, "electron_masses_by_direction_mₑ": {"along b": 3.1, "at 11° from a": 4.7, "at 11° from the normal to the ab plane": 14}, "electron_density_of_states_mass_mₑ": 5.8, "effective_density_of_conduction_states_at_300_K_per_cm3": 3.5e+20, "distance_to_the_next_conduction_band_of_its_spin_eV": 0.0, "hole_mass_mₑ": 5.5, "hole_masses_by_direction_mₑ": {"along a": 3.1, "along b": 5.5, "normal to the ab plane": 26}, "hole_density_of_states_mass_mₑ": 6.1, "effective_density_of_valence_states_at_300_K_per_cm3": 3.8e+20, "distance_to_the_next_valence_band_of_its_spin_eV": 0.03}, "structure": {"cell": {"a": 15.274, "b": 3.559, "c": 7.201, "beta": 102.68}, "sites": [["Ca", "2a", 0, 0, 0], ["Ca", "4i", 0.3339, 0, 0.6467], ["Ca", "4i", 0.3379, 0, 0.196], ["U", "2c", 0, 0, 0.5], ["N", "4i", 0.1502, 0, 0.5697], ["N", "4i", 0.5, 0, 0.283]], "relaxed_in": "r²SCAN", "starting_structure": "a calculated one from the Alexandria database"}, "ground_state": {"method": "r²SCAN", "program": "dft", "energy_above_hull_meV_per_atom": 37, "magnetic_order": "antiferromagnetic"}, "notes_on_the_results": {"notes": ["The remaining notes are on the crystal's structure and ground state.", "In its magnetic order, a distortion shifts atoms by up to 0.02 Å, which is averaged out in the structure that is given.", "The ground state's band edges weren't searched for again with spin–orbit coupling, so its gap with that may be too wide."], "on_the_method": {"known_error": "We have no test on magnets or on bands as narrow as its electrons' and holes', whose masses depend strongly on the functional, and whose real carriers often hop as small polarons."}}, "run_times": {"this_property": ["r²SCAN single point with band energies, 6 runs (40 atoms, 60 k-points, spin-polarised): from 1.9 min (bands at 38 k-points) to 14 min (bands at 320 k-points) on 16 vCPUs, summing to 49 min.", "BoltzTraP2, band interpolation and Boltzmann transport (40 atoms, 26 bands, 576 irreducible k-points): 42 s on 4 vCPUs (Intel Xeon).", "Together these used 13 vCPU-hours."]}}